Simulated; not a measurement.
{"formula": "ZrTe2I2", "space_group": "C2/m", "property": "relaxed structure and formation energy", "method": {"name": "r²SCAN+rVV10", "program": "our DFT code", "known_error": "On layered crystals in our tests, it missed measured formation enthalpies by 0.08 eV per atom and volumes by 1.9% on average. Its competing phases and elements may have used any of our builds. Put on one zero, their energies agreed within 0.13 meV per atom in nine of ten, but about one magnetic run in fifty ended in another state."}, "notes": ["The values with spin–orbit coupling rest on a further run, with no atom moved. All the others leave it out. In our tests on six compounds, our DFT code and VASP differed by 0.01 eV per atom on average in the coupling's effect on the formation energy.", "The hull is built from a list of measured and predicted phases of these elements, in the same method. Most of those were relaxed by a learned potential and then loosely by DFT, which in a few left the potential's cell as it was.", "In our tests the cohesive energies of 22 transition metals missed by 0.4 eV per atom on average, and a compound carries its elements' errors in proportion.", "A label such as Te1 counts that element's sites, in the structure's order.", "With spin–orbit coupling a gap in r²SCAN+rVV10 is usually too narrow, so it needn't be nearer the real one than the gap without."], "caution": "Some of these results are doubtful; see the notes after them.", "structure": {"cell": {"a": 7.38, "b": 13.452, "c": 7.662, "beta": 112.69}, "sites": [["Zr", "4g", 0, 0.1378, 0], ["Te", "4i", 0.1314, 0, 0.3366], ["Te", "4i", 0.34, 0, 0.115], ["I", "8j", 0.2266, 0.2124, 0.7587]], "relaxed_in": "r²SCAN+rVV10", "before_relaxation": {"source": "a calculated one, made by putting other elements into a structure from the Materials Project or the Crystallography Open Database and relaxing it with the learned potential PET-OMat", "space_group": "C2/m", "cell": {"a": 7.398, "b": 13.626, "c": 8.166, "beta": 108.18}, "sites": [["Zr", "4g", 0, 0.1381, 0], ["Te", "4i", 0.1006, 0, 0.3072], ["Te", "4i", 0.3289, 0, 0.1022], ["I", "8j", 0.2436, 0.2137, 0.7787]]}}, "values": {"formation_energy_eV_per_atom": -0.855, "energy_above_hull_meV_per_atom": 13, "cohesive_energy_eV_per_atom": 3.63, "band_gap_eV": 0.75, "gap_is_direct": false, "least_direct_gap_eV": 0.79, "density_g_per_cm3": 5.68, "volume_Å3_per_atom": 35.09, "magnetic_order": "none", "formation_energy_with_spin_orbit_eV_per_atom": -0.843, "band_gap_with_spin_orbit_eV": 0.6, "least_direct_gap_with_spin_orbit_eV": 0.65, "dimensions_of_bonding": 2, "is_polar": false, "nearest_neighbours_Å": {"Te–Te": 2.7, "Zr–I": 2.94}, "neighbours": {"Zr": "4 I (2 at 2.94 and 2 at 3.10 Å), 4 Te (2 at 2.97 and 2 at 3.02 Å) and 1 Zr at 3.71 Å", "Te1": "1 Te at 2.70 Å and 2 Zr at 3.02 Å", "Te2": "1 Te at 2.70 Å and 2 Zr at 2.97 Å", "I": "2 Zr at 2.94 and 3.10 Å (104° apart)"}, "lowest_mixture_of_other_formulas": [{"formula": "ZrI4", "space_group": "P2/c", "share_of_atoms": 0.5, "formation_energy_eV_per_atom": -1.061, "structure_is_from": "the Materials Project"}, {"formula": "ZrTe5", "space_group": "Cmcm", "share_of_atoms": 0.3, "formation_energy_eV_per_atom": -0.573, "structure_is_from": "the Materials Project"}, {"formula": "ZrTe3", "space_group": "P2_1/m", "share_of_atoms": 0.2, "formation_energy_eV_per_atom": -0.831, "structure_is_from": "the Materials Project"}], "energy_above_that_mixture_meV_per_atom": 13}, "notes_on_the_results": {"notes": ["DFT reaches this structure both by itself and after a learned potential has taken the relaxation's first steps. No distortion of lower symmetry was looked for, except any that an order of spins or orbitals brings, so the crystal may be unstable against one.", "Through its 4 Te and 4 I, Zr shares a face with 1 Zr, and edges with 2 Zr.", "The strongest bonds, judged by their lengths, form layers, and the shortest contact between those is Te–Te at 3.71 Å.", "The formation energy is relative to ω-Zr (lower in r²SCAN+rVV10 than its usual form), trigonal Te and solid I₂.", "Another structure of this formula, one from Alexandria in space group P-1, lies 3 meV per atom above the crystal, which counts as a tie, and its volume is about 2% larger.", "No moments survive from a start with parallel spins.", "The band gap is indirect, from a point near k = (0.34, 0.06, −0.38) to a point near k = (0.49, 0, −0.54). At their nearest, the two edges' k-points lie 0.16 Å⁻¹ apart. The least direct gap lies at a point near k = (0.49, 0, −0.54). Here k is in the reciprocal axes of the conventional cell.", "At its size, the gap in r²SCAN+rVV10 is typically 20 to 40% too narrow, by our tests, and can be under half the real one."]}, "run_times": {"relaxation_and_ground_state": ["Our DFT code, r²SCAN+rVV10 single point, 3 runs (10 atoms): from 16 s (36 k-points) to 22 s (3×3×3 k-mesh, spin-polarised) on 4 vCPUs (Intel Xeon), summing to 58 s.", "Our DFT code, r²SCAN+rVV10 single point, 2 runs (10 atoms, 160 k-points): 10 to 27 s each on 16 vCPUs (Intel Xeon).", "Our DFT code, r²SCAN+rVV10 relaxation, 5 runs (10 atoms): from 5 s (3×3×3 k-mesh, 2 steps) to 19 s (5×5×5 k-mesh, 2 steps) on 16 vCPUs (Intel Xeon), summing to 61 s.", "Our DFT code, r²SCAN+rVV10 single point with band energies, 2 runs (10 atoms, 80 k-points): 8 s (bands at 21 k-points) and 24 s (bands at 130 k-points) on 16 vCPUs (Intel Xeon).", "Our DFT code, r²SCAN+rVV10+SOC single point with band energies, 2 runs (10 atoms, 36 k-points): 22 s (bands at 14 k-points) and 41 s (with a search for the band edges over many further k-points) on 16 vCPUs (Intel Xeon).", "Together these used 55 vCPU-minutes."]}}